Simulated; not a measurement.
{"formula": "La2FeAuN", "space_group": "P4/mmm", "property": "plasma frequency and Fermi velocity", "method": {"name": "r²SCAN", "program": "The DFT code and BoltzTraP2 26.3.1", "known_error": "In our tests on 28 metals, its plasma frequencies missed the measured ones by 13% in the median and were mostly too high, most of all in the magnets Fe and FeSn, at 1.7 and 2.6 times the measured."}, "notes": ["BoltzTraP2 interpolated the bands from 11209 irreducible k-points. The sums over the Fermi surface are at 300 K, without spin–orbit coupling, averaged over magnetic domains. The plasma frequency is Drude's, unscreened. All electrons are taken to have one mean free path λ, which isn't calculated. Correlations that make electrons heavier are left out.", "These are the figures of the magnetic order that is given, and can change much with that order.", "The remaining notes are on the crystal's structure and ground state.", "r²SCAN can give a metal moments that are too large, or that the real one lacks, and can choose the wrong order.", "r²SCAN puts the magnetic metals Cr, Fe and Co too low in energy beside many of their compounds, so this crystal's energy above the hull may be too high."], "values": {"plasma_frequency_eV": 2.89, "rms_fermi_velocity_1e5_m_per_s": 3.47, "resistivity_times_mean_free_path_1e-16_ohm_m2": 22.4, "lowest_plasma_frequency_eV": 2.85, "highest_plasma_frequency_eV": 2.98, "resistivity_times_mean_free_path_along_best_axis_1e-16_ohm_m2": 22.2, "resistivity_times_mean_free_path_along_worst_axis_1e-16_ohm_m2": 22.5}, "structure": {"cell": {"a": 5.321, "c": 3.695}, "sites": [["La", "2e", 0, 0.5, 0.5], ["Fe", "1a", 0, 0, 0], ["Au", "1c", 0.5, 0.5, 0], ["N", "1b", 0, 0, 0.5]], "relaxed_in": "r²SCAN", "starting_structure": "a calculated one from the Alexandria database"}, "ground_state": {"method": "r²SCAN", "program": "dft", "energy_above_hull_meV_per_atom": 93, "magnetic_order": "antiferromagnetic"}, "notes_on_the_results": {"notes": ["The plasma frequency is 2.85 eV in the ab plane and 2.98 along c, with a root mean square of 2.89. On their own k-mesh, these sums have 0.56 states per eV and atom at the Fermi level.", "The resistivity times λ is 22.5 × 10⁻¹⁶ Ω m² in the ab plane and 22.2 along c, with a harmonic mean of 22.4."]}, "run_times": {"this_property": ["r²SCAN single point with band energies, 59 runs (20 atoms, 256 k-points, spin-polarised): from 74 s (bands at 42 k-points) to 6.0 min (bands at 362 k-points) on 16 vCPUs, summing to 3.8 h.", "BoltzTraP2, band interpolation and Boltzmann transport, 5 runs (20 atoms): from 3 s (20 bands, 42 irreducible k-points) to 15 s (22 bands, 1,519 irreducible k-points) on 4 vCPUs (AMD EPYC), summing to 32 s.", "BoltzTraP2, band interpolation and Boltzmann transport, 2 runs (20 atoms, 22 bands): 69 s (4,147 irreducible k-points) and 8.8 min (11,209 irreducible k-points) on 32 vCPUs (AMD EPYC).", "Together these used 66 vCPU-hours."]}}